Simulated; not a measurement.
{"formula": "CsCu2ICl2", "space_group": "P2_1/m", "property": "infrared spectrum", "method": {"name": "r²SCAN+rVV10, from the harmonic vibrations at Γ and the Born charges, with the response to a field in r²SCAN", "program": "dft", "known_error": "In our tests of r²SCAN on 200 measured infrared and Raman lines of 41 crystals, half of the frequencies were within 1.6% and nine in ten within 7%, soft ones worst, but no intensity was compared with a measurement."}, "notes": ["By symmetry, the optical modes are 11Ag + 7Bg, seen in Raman spectra alone; and 6Au + 9Bu, seen in infrared spectra alone.", "Only a few kinds of bond are examined in naming a mode's motion, so it may also stretch others.", "The lines are at their harmonic, transverse frequencies. Stability away from Γ wasn't calculated. Intensities are areas, averaged over directions and for a mole of the formula as it's written. A relative one has the largest as 100, and is null where symmetry forbids the line. Brackets give the direction of the field that is absorbed. Only the main shares of the kinetic energy are given.", "The values leave out spin–orbit coupling.", "The remaining notes are on the crystal's structure and ground state.", "r²SCAN+rVV10 puts Cu's and Ag's filled d levels too high, so such a compound's gap is typically 1 to 2 eV too narrow, and can close."], "caution": "Some of these results are doubtful; see the notes after them.", "values": {"infrared_active_lines": 15, "strongest_line_cm-1": 228, "its_intensity_km_per_mol": 84.4, "total_intensity_km_per_mol": 382, "highest_polar_longitudinal_frequency_cm-1": 245, "lines": [{"frequency_cm-1": 36, "symmetry": "Ag", "relative_intensity": null, "raman_active": true, "kinetic_energy": "Cu 30%, I 27%, Cs 26%"}, {"frequency_cm-1": 41, "symmetry": "Bu (⊥ b)", "relative_intensity": 0, "raman_active": false, "kinetic_energy": "Cu 50%, I 26%"}, {"frequency_cm-1": 44, "symmetry": "Ag", "relative_intensity": null, "raman_active": true, "kinetic_energy": "Cu 37%, Cs 29%, I 25%"}, {"frequency_cm-1": 53, "symmetry": "Ag", "relative_intensity": null, "raman_active": true, "kinetic_energy": "Cs 81%"}, {"frequency_cm-1": 54, "symmetry": "Bg", "relative_intensity": null, "raman_active": true, "kinetic_energy": "Cu 64%, Cs 23%"}, {"frequency_cm-1": 57, "symmetry": "Au (∥ b)", "relative_intensity": 0, "raman_active": false, "kinetic_energy": "Cu 44%, I 29%, Cs 22%"}, {"frequency_cm-1": 59, "symmetry": "Bu (⊥ b)", "relative_intensity": 10, "raman_active": false, "kinetic_energy": "Cs 52%, Cu 33%"}, {"frequency_cm-1": 63, "symmetry": "Bg", "relative_intensity": null, "raman_active": true, "kinetic_energy": "Cs 74%, Cu 22%"}, {"frequency_cm-1": 63, "symmetry": "Bu (⊥ b)", "relative_intensity": 16, "raman_active": false, "kinetic_energy": "Cs 63%, I 19%"}, {"frequency_cm-1": 68, "symmetry": "Ag", "relative_intensity": null, "raman_active": true, "kinetic_energy": "Cs 52%, Cu 36%"}, {"frequency_cm-1": 71, "symmetry": "Au (∥ b)", "relative_intensity": 3, "raman_active": false, "kinetic_energy": "Cu 70%, Cs 23%"}, {"frequency_cm-1": 72, "symmetry": "Au (∥ b)", "relative_intensity": 0, "raman_active": false, "kinetic_energy": "Cu 73%, Cs 20%"}, {"frequency_cm-1": 77, "symmetry": "Bg", "relative_intensity": null, "raman_active": true, "kinetic_energy": "Cu 79%, I 16%"}, {"frequency_cm-1": 89, "symmetry": "Bg", "relative_intensity": null, "raman_active": true, "kinetic_energy": "I 68%, Cu 27%"}, {"frequency_cm-1": 90, "symmetry": "Ag", "relative_intensity": null, "raman_active": true, "kinetic_energy": "I 46%, Cu 26%, Cl 24%"}, {"frequency_cm-1": 92, "symmetry": "Ag", "relative_intensity": null, "raman_active": true, "kinetic_energy": "Cl 57%, Cu 27%, I 15%"}, {"frequency_cm-1": 92, "symmetry": "Bu (⊥ b)", "relative_intensity": 18, "raman_active": false, "kinetic_energy": "Cu 49%, I 41%"}, {"frequency_cm-1": 105, "symmetry": "Bu (⊥ b)", "relative_intensity": 45, "raman_active": false, "kinetic_energy": "Cl 86%"}, {"frequency_cm-1": 105, "symmetry": "Au (∥ b)", "relative_intensity": 70, "raman_active": false, "kinetic_energy": "Cu 56%, I 32%"}, {"frequency_cm-1": 121, "symmetry": "Bu (⊥ b)", "relative_intensity": 24, "raman_active": false, "kinetic_energy": "Cl 86%"}, {"frequency_cm-1": 124, "symmetry": "Ag", "relative_intensity": null, "raman_active": true, "kinetic_energy": "Cl 68%"}, {"frequency_cm-1": 127, "symmetry": "Ag", "relative_intensity": null, "raman_active": true, "kinetic_energy": "Cl 44%, I 27%, Cu 26%"}, {"frequency_cm-1": 140, "symmetry": "Bg", "relative_intensity": null, "raman_active": true, "kinetic_energy": "Cu 65%, Cl 20%"}, {"frequency_cm-1": 154, "symmetry": "Bu (⊥ b)", "relative_intensity": 18, "raman_active": false, "kinetic_energy": "Cu 56%, I 42%"}, {"frequency_cm-1": 155, "symmetry": "Ag", "relative_intensity": null, "raman_active": true, "kinetic_energy": "Cu 51%, I 37%"}, {"frequency_cm-1": 162, "symmetry": "Bg", "relative_intensity": null, "raman_active": true, "kinetic_energy": "Cl 71%, Cu 28%", "motion": "stretches Cu–Cl"}, {"frequency_cm-1": 164, "symmetry": "Au (∥ b)", "relative_intensity": 90, "raman_active": false, "kinetic_energy": "Cl 69%, Cu 22%", "motion": "stretches Cu–Cl"}, {"frequency_cm-1": 206, "symmetry": "Au (∥ b)", "relative_intensity": 6, "raman_active": false, "kinetic_energy": "Cl 92%", "motion": "stretches Cu–Cl"}, {"frequency_cm-1": 208, "symmetry": "Bg", "relative_intensity": null, "raman_active": true, "kinetic_energy": "Cl 83%, Cu 15%", "motion": "stretches Cu–Cl"}, {"frequency_cm-1": 223, "symmetry": "Ag", "relative_intensity": null, "raman_active": true, "kinetic_energy": "Cl 75%, Cu 24%", "motion": "stretches Cu–Cl"}, {"frequency_cm-1": 228, "symmetry": "Bu (⊥ b)", "relative_intensity": 100, "raman_active": false, "kinetic_energy": "Cl 86%", "motion": "stretches Cu–Cl"}, {"frequency_cm-1": 232, "symmetry": "Bu (⊥ b)", "relative_intensity": 53, "raman_active": false, "kinetic_energy": "Cl 74%, Cu 25%", "motion": "stretches Cu–Cl"}, {"frequency_cm-1": 242, "symmetry": "Ag", "relative_intensity": null, "raman_active": true, "kinetic_energy": "Cl 79%, Cu 21%", "motion": "stretches Cu–Cl"}]}, "structure": {"cell": {"a": 7.481, "b": 5.538, "c": 8.487, "beta": 110.19}, "sites": [["Cs", "2e", 0.1654, 0.25, 0.3586], ["Cu", "4f", 0.3878, 0.5088, 0.8501], ["I", "2e", 0.7015, 0.25, 0.9151], ["Cl", "2e", 0.1226, 0.25, 0.7494], ["Cl", "2e", 0.6393, 0.25, 0.3839]], "relaxed_in": "r²SCAN+rVV10", "starting_structure": "a calculated one from the Materials Project"}, "ground_state": {"method": "r²SCAN+rVV10", "program": "dft", "energy_above_hull_meV_per_atom": 0, "magnetic_order": "none"}, "notes_on_the_results": {"notes": ["The second strongest line, at 164 cm⁻¹, is 90% as strong as the strongest, so a small error could make them change places.", "The Born charges, as means over directions and each element's atoms, are 1.43 for Cs, 0.86 for Cu, −0.72 for I and −1.21 for Cl. A line's dipole needn't follow from the mean Born charges, since their principal values run from −1.51 to −0.82 for Cl."]}, "run_times": {"this_property": ["r²SCAN+rVV10 finite-difference Γ-point phonons with their ground state (12 atoms, 48 k-points): 1.8 min on 16 vCPUs (AMD EPYC).", "r²SCAN DFPT permittivity and Born charges with their ground state (12 atoms, 48 k-points, further k-points of its own for the field's response): 28 s on 16 vCPUs (AMD EPYC).", "Together these used 36 vCPU-minutes."]}}